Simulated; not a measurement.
{"series": "Core levels after adsorption of N2H4 on hydroxylated HfO₂", "what_changes": "its form and face", "about": "These values are gathered from the members' own records, and the series may have further members that aren't given here. A pair of members is compared in the methods that have both. The methods disagree on it if two put it in opposite orders, each by more than any stated margin, and it's otherwise too close to tell if one is within that margin. Signs are counted likewise. A percentage is null where the mean size is within the margin. Agreement between methods doesn't show that they're right.", "quantities": [{"quantity": "N 1s binding energy from the clean face's vacuum level, in eV", "methods_and_checks": ["Plane-wave PAW DFT in VASP 6.6.1, as the difference of total energies with and without a core hole, corrected on a surface for the hole's periodic images. Each functional takes the same structure, which r²SCAN+rVV10 in our DFT code relaxed, mostly from a learned potential's proposal. Each element's binding energies are tied to one measured line, so the functionals' agreement on their size shows little, and it's their changes between members that test them. The runs have a frozen core, and on our test molecules r²SCAN's 2p shifts of Al, Si, P and S were on average 6 to 7% larger than all-electron PySCF's, by up to 0.6 eV, and some metals' were off by as large a share or more. A small shift whose initial- and final-state parts nearly cancel can be off by a larger one. A member with unlike atoms of an element gives the sort that its note names. Unless the quantity names an element, that atom can be of another element from one member to the next, as the one that binds comes first. Outside metals each face has its own zero, its vacuum level, so a change of binding energy between faces includes that of their potentials, and spectra wouldn't show it as it stands. Members can differ in their site and coverage, and their own records have the known errors."], "members": [{"member": "hydroxylated monoclinic HfO₂(-111), with 2.3 terminal OH and 2.3 bridging OH per nm²", "note": "1s of N in N2H4, bonded to 2 H and N, and to Hf of the surface; its sort is unchecked against measurements", "r²SCAN": 405.63, "HSE06": 405.7, "PBEsol": 405.6}, {"member": "hydroxylated monoclinic HfO₂(001), with 7.6 bridging OH per nm²", "note": "1s of N in N2H4, bonded to 2 H and N, and to Hf of the surface; the mean of 1 at 405.74 and 1 at 406.28 in r²SCAN; its sort is unchecked against measurements", "r²SCAN": 406.01, "HSE06": 406.1, "PBEsol": 405.98}, {"member": "amorphous HfO₂ with 6.7 OH per nm²", "note": "1s of N in N2H4, bonded to 2 H and N, and to Hf of the surface; its sort is unchecked against measurements", "r²SCAN": 405.92, "HSE06": 406.01, "PBEsol": 405.87}], "agreement": {"margin": 0.1, "all methods": {"on_each_member's_sign": {"agree": 3, "disagree": 0}, "on_each_pair's_order": {"agree": 2, "disagree": 0, "too_close_to_tell": 1}}, "HSE06 against r²SCAN": {"on_each_member's_sign": {"agree": 3, "disagree": 0}, "on_each_pair's_order": {"agree": 2, "disagree": 0, "too_close_to_tell": 1}, "mean_difference": 0.0833, "mean_absolute_difference_as_percent_of_the_mean_size": 0.0, "mean_absolute_difference_in_changes_between_members_as_percent_of_their_mean_size": 5.3}, "PBEsol against r²SCAN": {"on_each_member's_sign": {"agree": 3, "disagree": 0}, "on_each_pair's_order": {"agree": 2, "disagree": 0, "too_close_to_tell": 1}, "mean_difference": -0.0367, "mean_absolute_difference_as_percent_of_the_mean_size": 0.0, "mean_absolute_difference_in_changes_between_members_as_percent_of_their_mean_size": 5.3}}}, {"quantity": "shift from free N2H4's N bonded to 2 H and N, in eV", "methods_and_checks": ["Plane-wave PAW DFT in VASP 6.6.1, as the difference of total energies with and without a core hole, corrected on a surface for the hole's periodic images. Each functional takes the same structure, which r²SCAN+rVV10 in our DFT code relaxed, mostly from a learned potential's proposal. Each element's binding energies are tied to one measured line, so the functionals' agreement on their size shows little, and it's their changes between members that test them. The runs have a frozen core, and on our test molecules r²SCAN's 2p shifts of Al, Si, P and S were on average 6 to 7% larger than all-electron PySCF's, by up to 0.6 eV, and some metals' were off by as large a share or more. A small shift whose initial- and final-state parts nearly cancel can be off by a larger one. A member with unlike atoms of an element gives the sort that its note names. Unless the quantity names an element, that atom can be of another element from one member to the next, as the one that binds comes first. Outside metals each face has its own zero, its vacuum level, so a change of binding energy between faces includes that of their potentials, and spectra wouldn't show it as it stands. Members can differ in their site and coverage, and their own records have the known errors."], "members": [{"member": "hydroxylated monoclinic HfO₂(-111), with 2.3 terminal OH and 2.3 bridging OH per nm²", "note": "1s of N in N2H4, bonded to 2 H and N, and to Hf of the surface; counted from free N2H4's N bonded to 2 H and N; its sort is unchecked against measurements", "r²SCAN": -0.33, "HSE06": -0.3, "PBEsol": -0.4}, {"member": "hydroxylated monoclinic HfO₂(001), with 7.6 bridging OH per nm²", "note": "1s of N in N2H4, bonded to 2 H and N, and to Hf of the surface; the mean of 1 at -0.22 and 1 at 0.32 in r²SCAN; counted from free N2H4's N bonded to 2 H and N; its sort is unchecked against measurements", "r²SCAN": 0.05, "HSE06": 0.11, "PBEsol": -0.03}, {"member": "amorphous HfO₂ with 6.7 OH per nm²", "note": "1s of N in N2H4, bonded to 2 H and N, and to Hf of the surface; counted from free N2H4's N bonded to 2 H and N; its sort is unchecked against measurements", "r²SCAN": -0.03, "HSE06": 0.02, "PBEsol": -0.14}], "agreement": {"margin": 0.1, "all methods": {"on_each_member's_sign": {"agree": 1, "disagree": 0, "too_close_to_tell": 2}, "on_each_pair's_order": {"agree": 2, "disagree": 0, "too_close_to_tell": 1}}, "HSE06 against r²SCAN": {"on_each_member's_sign": {"agree": 1, "disagree": 0, "too_close_to_tell": 2}, "on_each_pair's_order": {"agree": 2, "disagree": 0, "too_close_to_tell": 1}, "mean_difference": 0.0467, "mean_absolute_difference_as_percent_of_the_mean_size": 34.1, "mean_absolute_difference_in_changes_between_members_as_percent_of_their_mean_size": 7.9}, "PBEsol against r²SCAN": {"on_each_member's_sign": {"agree": 1, "disagree": 0, "too_close_to_tell": 2}, "on_each_pair's_order": {"agree": 2, "disagree": 0, "too_close_to_tell": 1}, "mean_difference": -0.0867, "mean_absolute_difference_as_percent_of_the_mean_size": 63.4, "mean_absolute_difference_in_changes_between_members_as_percent_of_their_mean_size": 10.5}}}, {"quantity": "shift from the substrate's own line, of a surface atom that the species has changed, in eV", "methods_and_checks": ["Plane-wave PAW DFT in VASP 6.6.1, as the difference of total energies with and without a core hole, corrected on a surface for the hole's periodic images. Each functional takes the same structure, which r²SCAN+rVV10 in our DFT code relaxed, mostly from a learned potential's proposal. Each element's binding energies are tied to one measured line, so the functionals' agreement on their size shows little, and it's their changes between members that test them. The runs have a frozen core, and on our test molecules r²SCAN's 2p shifts of Al, Si, P and S were on average 6 to 7% larger than all-electron PySCF's, by up to 0.6 eV, and some metals' were off by as large a share or more. A small shift whose initial- and final-state parts nearly cancel can be off by a larger one. A member with unlike atoms of an element gives the sort that its note names. Unless the quantity names an element, that atom can be of another element from one member to the next, as the one that binds comes first. Outside metals each face has its own zero, its vacuum level, so a change of binding energy between faces includes that of their potentials, and spectra wouldn't show it as it stands. Members can differ in their site and coverage, and their own records have the known errors."], "members": [{"member": "hydroxylated monoclinic HfO₂(-111), with 2.3 terminal OH and 2.3 bridging OH per nm²", "note": "4f7/2 of surface Hf bonded to 6 O, and to N of the species; its sort is unchecked against measurements", "r²SCAN": 0.06, "HSE06": 0.07, "PBEsol": 0.06}, {"member": "hydroxylated monoclinic HfO₂(001), with 7.6 bridging OH per nm²", "note": "4f7/2 of surface Hf bonded to 7 O, and to N of the species; its sort is unchecked against measurements", "r²SCAN": 0.23, "HSE06": 0.24, "PBEsol": 0.22}, {"member": "amorphous HfO₂ with 6.7 OH per nm²", "note": "4f7/2 of surface Hf bonded to 6 O, and to N of the species; its sort is unchecked against measurements", "r²SCAN": 0.27, "HSE06": 0.29, "PBEsol": 0.25}], "agreement": {"margin": 0.1, "all methods": {"on_each_member's_sign": {"agree": 2, "disagree": 0, "too_close_to_tell": 1}, "on_each_pair's_order": {"agree": 2, "disagree": 0, "too_close_to_tell": 1}}, "HSE06 against r²SCAN": {"on_each_member's_sign": {"agree": 2, "disagree": 0, "too_close_to_tell": 1}, "on_each_pair's_order": {"agree": 2, "disagree": 0, "too_close_to_tell": 1}, "mean_difference": 0.0133, "mean_absolute_difference_as_percent_of_the_mean_size": 7.1, "mean_absolute_difference_in_changes_between_members_as_percent_of_their_mean_size": 4.8}, "PBEsol against r²SCAN": {"on_each_member's_sign": {"agree": 2, "disagree": 0, "too_close_to_tell": 1}, "on_each_pair's_order": {"agree": 2, "disagree": 0, "too_close_to_tell": 1}, "mean_difference": -0.01, "mean_absolute_difference_as_percent_of_the_mean_size": 5.4, "mean_absolute_difference_in_changes_between_members_as_percent_of_their_mean_size": 9.5}}}]}